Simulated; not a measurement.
{"formula": "MgCdSn2As4", "space_group": "I-4", "property": "refractive index and optical absorption", "method": {"name": "r²SCAN+rVV10 by independent particles, moved to HSE06's gap, without excitons, local fields, phonons or spin–orbit coupling", "program": "dft", "known_error": "In our tests on 54 crystals with direct gaps over 1.2 eV, it missed the refractive index measured below the gap by 3% on average, while Abbe numbers were about a quarter too high, and absorption near the edge was often only half the measured."}, "caution": "Some of these results are doubtful; see the notes after them.", "structure": {"cell": {"a": 6.095, "c": 11.903}, "sites": [["Mg", "2a", 0, 0, 0], ["Cd", "2c", 0, 0.5, 0.25], ["Sn", "2b", 0, 0, 0.5], ["Sn", "2d", 0, 0.5, 0.75], ["As", "8g", 0.2469, 0.252, 0.8765]], "relaxed_in": "r²SCAN+rVV10", "starting_structure": "a calculated one from the Open Quantum Materials Database"}, "values": {"refractive_index_at_long_wavelengths": 3.32, "electronic_permittivity": 11.0, "refractive_index_at_589_nm": 4.17, "refractive_index_at_589_nm_by_polarisation": {"across c": 4.11, "along c": 4.3}, "birefringence_at_long_wavelengths": 0.032, "birefringence_at_589_nm": 0.194, "abbe_number": null, "onset_of_direct_absorption_at_1_per_μm_eV": 0.94, "onset_above_band_gap_eV": 0.1, "onset_of_direct_absorption_at_10_per_μm_eV": 2.04, "direct_absorption_at_589_nm_per_μm": 12, "efficiency_of_an_ideal_solar_cell_0.5_μm_thick_by_direct_absorption_percent": 25.2}, "ground_state": {"method": "r²SCAN+rVV10", "program": "dft", "energy_above_hull_meV_per_atom": 0, "magnetic_order": "none"}, "notes_on_the_results": {"notes": ["Every transition is moved up by 0.30 eV, which makes the least direct gap 0.84 eV, as in HSE06. That is also its band gap.", "The transition across r²SCAN+rVV10's least direct gap, at Γ, is allowed: its Kane energy 2|p|²/m is 3.9 eV, as a mean over polarisations (0.00 across c and 12 along c). Another strong transition lies only 0.08 eV higher, and isn't counted.", "The polarisations' onsets lie close together: their spread, from where one reaches 1 per μm to where all do, is 0.08 eV.", "Up to 8 eV, the mean ε₂, smoothed, has peaks of 12 at 2.5 eV and 14 at 4.8 eV.", "Light of 589 nm lies above the direct gap, so the index there is the real part of a complex one, which we haven't tested and which can change fast with the wavelength. The mean index doesn't rise from 656 nm to 486, where it is 3.85 and 3.48, so it has no Abbe number.", "Sunlight (AM1.5G) offers 52.5 mA/cm² above the band gap of 0.84 eV, of which a film 500 nm thick on a mirror, with no reflection at its front, absorbs 49.4. With only the radiative loss of a perfect absorber with that gap, a film's efficiency would be 25.2%.", "Spin–orbit coupling, which is left out, narrows the least direct gap by 0.09 eV, and may move the onsets by as much.", "The onsets share the error of HSE06's gap. In our tests on 27 semiconductors to which it gave under 1 eV, HSE06 missed the measured gap by 0.2 eV on average.", "The remaining notes are on the crystal's structure and ground state.", "At its size, the gap in r²SCAN+rVV10 is typically 20 to 40% too narrow, by our tests, and can be under half the real one."]}, "run_times": {"this_property": ["HSE06 single point (8 atoms, 75 k-points): 37 s on 16 vCPUs (AMD EPYC).", "r²SCAN+rVV10 single point with independent-particle optics, 2 runs (8 atoms, 128 k-points): 45 s (1 k-point for the optics, 13 empty bands) and 3.7 min (40 empty bands) on 4 vCPUs (AMD EPYC).", "Together these used 28 vCPU-minutes."]}}